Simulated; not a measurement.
{"formula": "Nd3TaO7", "space_group": "Cmcm", "property": "effective masses", "method": {"name": "r²SCAN without spin–orbit coupling or phonons, as the bare bands' conductivity masses, averaged over each edge's carriers at 300 K", "program": "Our DFT code and BoltzTraP2 26.3.1", "known_error": "We have no test with 4f electrons in the core, and in our tests against HSE06 with spin–orbit coupling, r²SCAN's mean masses were 8% off for the electrons of 12 semiconductors and 13% off for the holes of nine, which were mostly too light."}, "notes": ["A carrier's mass is the harmonic mean over directions.", "The distance to the next band is the least at one k-point, among the states within 0.1 eV of the edge.", "Spin–orbit coupling on its heavy atoms can change the masses markedly.", "Real 4f levels, which are left out, can lie within the gap, and then take the place of a band edge.", "Coordinates of k are in the reciprocal axes of the conventional cell.", "The remaining notes are on the crystal's structure and ground state.", "A measured crystal that otherwise matches it is reported with a distortion to a lower symmetry, which the calculated one lacks.", "Nd is calculated as trivalent, with its 4f electrons held in the core, so their moment and levels are left out. Its PAW file is pslibrary's, regenerated with an added f projector that was set by agreement with VASP.", "The gap in r²SCAN is usually too narrow, but the 4f levels that are left out, above all Pr's and Tb's, can really lie inside a wide gap, and make the real one narrower still.", "With spin–orbit coupling a gap in r²SCAN is usually too narrow, so it needn't be nearer the real one than the gap without.", "The ground state's values with spin–orbit coupling are our DFT code's without it, plus the changes that VASP finds in r²SCAN, since our DFT code can't add it with our PAW files that hold 4f electrons in the core."], "caution": "Some of these results are doubtful; see the notes after them.", "values": {"electron_mass_mₑ": 1.9, "electron_masses_by_direction_mₑ": {"along c": 0.99, "along b": 2.7, "along a": 4.7}, "electron_density_of_states_mass_mₑ": 5.3, "effective_density_of_conduction_states_at_300_K_per_cm3": 3e+20, "conduction_bottom_at": "Γ", "distance_to_the_next_conduction_band_eV": 0.02, "hole_mass_mₑ": 1.9, "hole_masses_by_direction_mₑ": {"along a": 0.98, "along b": 3.4, "along c": 3.8}, "hole_density_of_states_mass_mₑ": 2.4, "effective_density_of_valence_states_at_300_K_per_cm3": 9.5e+19, "valence_top_at": "zone-boundary point k = (0, 1, 0)", "distance_to_the_next_valence_band_eV": 0.03}, "structure": {"cell": {"a": 7.648, "b": 10.871, "c": 7.702}, "sites": [["Nd", "4a", 0, 0, 0], ["Nd", "8g", 0.2326, 0.2683, 0.25], ["Ta", "4b", 0, 0.5, 0], ["O", "4c", 0, 0.1346, 0.25], ["O", "4c", 0, 0.4433, 0.25], ["O", "4c", 0, 0.8704, 0.25], ["O", "16h", 0.1906, 0.3781, 0.5294]], "relaxed_in": "r²SCAN", "starting_structure": "a calculated one from the Materials Project"}, "ground_state": {"method": "r²SCAN", "program": "our DFT code", "energy_above_hull_meV_per_atom": 7, "magnetic_order_without_4f_moments": "none"}, "notes_on_the_results": {"notes": ["HSE06 puts the conduction bottom at zone-boundary point k = (0.5, 0.5, 0), so the electrons' masses may differ from these.", "The remaining notes are on the crystal's structure and ground state.", "The crystal lies 7 meV per atom above another structure of this formula, in space group Pnma.", "The ground state's band edges weren't searched for again with spin–orbit coupling, so its gap with that may be too wide."]}, "run_times": {"this_property": ["Our DFT code, r²SCAN single point with band energies, 5 runs (22 atoms, 36 k-points): from 9 s (bands at 42 k-points) to 27 s (bands at 320 k-points) on 16 vCPUs (AMD EPYC), summing to 1.7 min.", "BoltzTraP2, band interpolation and Boltzmann transport (22 atoms, 9 bands, 507 irreducible k-points): 7 s on 4 vCPUs (AMD EPYC).", "Together these used 28 vCPU-minutes."]}}